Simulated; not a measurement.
{"formula": "MnSO3", "space_group": "R-3", "property": "effective masses", "method": {"name": "r²SCAN+U without spin–orbit coupling or phonons, as the bare bands' conductivity masses, averaged over each edge's carriers at 300 K", "program": "The DFT code and BoltzTraP2 26.3.1"}, "notes": ["A carrier's mass is the harmonic mean over directions.", "The distance to the next band is the least at one k-point, among the states within 0.1 eV of the edge.", "The moments are held in their order, which a real crystal may have lost at 300 K. Another order, even of nearly the same energy, can halve or double a heavy mass.", "These masses can depend strongly on the U, and with the same U two codes differed by a quarter in one of our tests. Real carriers in such a crystal may hop as small polarons, which are left out.", "The remaining notes are on the crystal's structure and ground state.", "In our tests on oxides of divalent Mn or Ni, the gap in r²SCAN with a U was mostly too narrow, by up to 1.8 eV.", "r²SCAN+U can choose the wrong magnetic order, or give one to a crystal that really has none."], "caution": "Some of these results are doubtful; see the notes after them.", "values": {"electron_mass_mₑ": 12, "electron_masses_by_direction_mₑ": {"in the ab plane": 20, "along c": 6.8}, "electron_density_of_states_mass_mₑ": 12, "effective_density_of_conduction_states_at_300_K_per_cm3": 1.1e+21, "distance_to_the_next_conduction_band_of_its_spin_eV": 0.0, "hole_mass_mₑ": 4.8, "hole_masses_by_direction_mₑ": {"in the ab plane": 4.6, "along c": 5.2}, "hole_density_of_states_mass_mₑ": 8.7, "effective_density_of_valence_states_at_300_K_per_cm3": 6.5e+20, "distance_to_the_next_valence_band_of_its_spin_eV": 0.0}, "structure": {"cell": {"a": 12.96, "c": 8.009}, "sites": [["Mn", "18f", 0.0458, 0.2704, 0.0895], ["S", "18f", 0.0148, 0.1707, 0.6951], ["O", "18f", 0.0136, 0.7335, 0.3664], ["O", "18f", 0.0343, 0.8548, 0.1243], ["O", "18f", 0.0897, 0.8488, 0.7211]], "relaxed_in": "r²SCAN+U (U = 1.7 eV on Mn)", "starting_structure": "a measured one from the Crystallography Open Database"}, "ground_state": {"method": "r²SCAN+U", "program": "dft", "energy_above_hull_meV_per_atom": 89, "magnetic_order": "antiferromagnetic"}, "notes_on_the_results": {"notes": ["Two bands of one spin meet at the valence top.", "The magnetic cell is twice as large as the crystal's primitive cell. That folds the bands, so the next band can be the same one, brought from another wavevector."], "on_the_method": {"known_error": "We have no test on magnets or on bands as narrow as its electrons' and holes', whose masses depend strongly on the functional and the U, and whose real carriers often hop as small polarons."}}, "run_times": {"this_property": ["r²SCAN+U single point with band energies, 8 runs (60 atoms, 54 k-points, spin-polarised): from 20 s (bands at 1 k-point) to 4.6 min (bands at 160 k-points) on 16 vCPUs (AMD EPYC), summing to 22 min.", "BoltzTraP2, band interpolation and Boltzmann transport (60 atoms, 50 bands, 239 irreducible k-points): 17 s on 4 vCPUs (Intel Xeon).", "Together these used 5.9 vCPU-hours."]}}